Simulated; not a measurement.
{"formula": "Pb2ZrTiO6", "space_group": "R3m", "property": "point defect", "of": {"defect": "Ti vacancy"}, "method": {"name": "r²SCAN supercell at one k-point, searched from several starting structures in PBEsol, corrected for its size, and set against HSE06's band edges", "program": "VASP 6.6.1, with our DFT code for the band edges and the permittivity, and pydefect 0.10.1 for the correction", "known_error": "This sort of defect wasn't checked systematically, but donors' levels deeper than 0.1 eV were 0.4 eV from measured ones on average, and anion vacancies' 0.6 eV; formation energies were 0.5 eV off for Schottky and Frenkel pairs, nearly all in halides, and a like calculation of neutral oxygen vacancies was 0.8 eV off."}, "notes": ["Charges from +2 to −4 were calculated, in a supercell of 60 atoms whose images lie 10.0 Å apart. There, at one mean-value k-point, away from Γ, VASP relaxed 42 defect structures with PBEsol, and then, with r²SCAN, the best at each charge that the defect held. A relaxation stops, often at its first step in the second functional, once it is predicted to gain under 4 meV more in the first or 8 meV in the second, and that gain is counted. One that runs out of steps may have up to 50 meV left. The size correction (after Kumagai and Oba) uses a static permittivity of 30 to 171 by axis.", "The band edges are HSE06's, by our DFT code, 3.9 eV apart. Aligned by the mean electrostatic potential, HSE06's valence-band top lies 0.43 eV below r²SCAN's, and its conduction-band bottom 0.46 eV above r²SCAN's, whose gap is 2.99 eV with the supercell's settings. These values leave out spin–orbit coupling, which narrows the ground state's gap by 0.04 eV. Unless it is said below, a deep level stays put while those edges move, so its depth changes by that edge's shift.", "Only the nearest neighbours are listed, so longer bonds may be left out.", "The remaining notes are on the crystal's structure and ground state.", "In a wide-gap oxide of Ti, V, Nb, Ta, Mo or W, the gap in r²SCAN is typically 0 to 15% below the measured edge of absorption, by our tests."], "caution": "Some of these results are doubtful; see the notes after them.", "structure": {"cell": {"a": 5.735, "c": 14.245}, "sites": [["Pb", "3a", 0, 0, 0], ["Pb", "3a", 0, 0, 0.4975], ["Zr", "3a", 0, 0, 0.7296], ["Ti", "3a", 0, 0, 0.2297], ["O", "9b", 0.1667, 0.8333, 0.2936], ["O", "9b", 0.1768, 0.8232, 0.7987]], "relaxed_in": "r²SCAN", "starting_structure": "a calculated one from the Materials Project"}, "values": {"stable_charges": null, "transition_levels": null, "formation_energy_with_fermi_level_at_valence_band_top_eV": null, "formation_energy_with_fermi_level_in_mid_gap_eV": null}, "ground_state": {"method": "r²SCAN", "program": "our DFT code", "energy_above_hull_meV_per_atom": 31, "magnetic_order": "none"}, "notes_on_the_results": {"notes": ["The defect's levels aren't settled, since at a charge of 0 the whole cell rearranged. Started from the same rearrangement, the perfect supercell gains nothing that matters in PBEsol, so the rearrangement is the defect's own, and reaches too far for this cell.", "The study goes on without counting those runs of the defect, so none of the numbers below is settled. As the Fermi level rises through the gap, the defect's charge goes from +2 to +1, then 0, then −4. (+2/+1) lies 0.53 eV above the valence-band top and 3.35 eV below the conduction-band bottom. (+1/0) lies 0.56 eV above the valence-band top and 3.32 eV below the conduction-band bottom. (0/−4) lies 0.72 eV above the valence-band top and 3.16 eV below the conduction-band bottom. It takes more than one electron at once (negative U), and there the charge −1 lies 0.21 eV higher, −2 lies 0.10 eV higher and −3 lies 0.16 eV higher with its hole self-trapped (and its self-interaction taken out). But one of the defect's orbitals is on the border between those that move with their band edge and those that don't, which leaves its donor level (between 3.32 and 3.88 eV below the conduction-band bottom), its acceptor level, its deepest level and its level (+2/+1) unsettled.", "At a charge of −4, one Pb atom nearby moves 1.0 Å towards the site, and then has 3 O at 2.31 to 2.44 Å, while 4 other Pb atoms move 0.5 to 0.8 Å towards the site. At a charge of 0, one O atom nearby moves 1.8 Å, into the empty site, and then has 2 O at 1.45 Å. At a charge of +1, with one unpaired electron and 70% of the atoms' spin on three O, one O atom nearby moves 1.8 Å, into the empty site, and then has 2 O at 1.37 Å. At a charge of +2, one O atom nearby moves 1.9 Å, and then has 2 O at 1.43 Å.", "Formation energy, not settled: 1.01 eV with the Fermi level in mid-gap (4.79 eV at the valence-band top and −6.76 eV at the conduction-band bottom), under the conditions of growth that favour the defect most, with a chemical potential, counted from the element at 0 K, of −8.02 eV for Ti, in equilibrium with O₂ gas at 1000 K and 1 bar, solid PbO from the Materials Project and solid PbTiO₃ from the Materials Project. Under the conditions that favour it least, it costs 2.79 eV more. Where the energy is below zero, the defect would form until it had moved the Fermi level. These energies put the crystal 31 meV per atom above its competing phases of other formulas, so it is taken as level with them, which narrows the chemical potentials' range or fixes them.", "At a charge of 0 the defect can capture an electron from the conduction-band bottom, which frees 2.95 eV. Its luminescence isn't settled, since its levels aren't, so these numbers are only for information. The atoms then rearrange, by 18.2 amu^½ Å in mass-weighted distance, and give 2.72 eV to phonons, so the emission peaks at 0.23 eV. Of that relaxation, 0.14 eV is the correction for the cell's size, mostly for the ions' polarisation beyond it. The motion and its forces are only those within the cell. An atom moves by 1.5 Å or more, so that distance is too long if a like site lies nearer. By the forces that set off that motion, the phonons' mean energy is 23 meV, and so the Huang–Rhys factor is 118. That makes the band 0.59 eV wide at half its height in the cold, and 0.91 eV at 300 K. The two states' parabolas cross 0.01 eV up, which is the classical barrier to capture without light. Any error in HSE06's gap passes into these energies. This capture is at the level (0/−1), 0.93 eV above the valence-band top and 2.95 eV below the conduction-band bottom. That isn't among the levels above, since the state at a charge of −1 misses being stable by 0.21 eV where it comes nearest. In that state, with one unpaired electron and 82% of the atoms' spin on two O, one O atom nearby moves 1.5 Å, and then has 1 O at 1.35 Å.", "At a charge of +2, 0 and −1 at least one starting structure didn't settle, or rearranged the whole cell, and is left out. At a charge of −2 or above, the vacancy's holes can bond the anions around it in many ways. So further starting structures brought those anions together, or moved one towards the empty site. The most promising new structures, if any, were also relaxed in r²SCAN, and count where it finds them clearly lower. A still lower one isn't ruled out.", "These further numbers aren't settled. Another state at a charge of 0 isn't counted, since the whole cell rearranged. If it is counted, then by r²SCAN's own states, at +2, +1, 0, −1, −2, −3 and −4, without the trapped one, (+2/0) lies 0.43 eV above the valence-band top, and (0/−4) lies 0.78 eV above the valence-band top.", "The remaining notes are on the crystal's structure and ground state.", "Another structure of this formula, one from the Materials Project in space group P4mm, lies 10 meV per atom below the crystal."]}, "run_times": {"this_property": ["Our DFT code, r²SCAN single point (10 atoms, 4×4×4 k-mesh): 6 s on 4 vCPUs (AMD EPYC).", "Our DFT code, HSE06 single point with band energies (10 atoms, 50 k-points, bands at 3 k-points): 34 s on 16 vCPUs (AMD EPYC).", "Our DFT code, r²SCAN single point with band energies (10 atoms, 5×5×5 k-mesh, bands at 4 k-points): 7 s on 4 vCPUs (AMD EPYC).", "Our DFT code, r²SCAN DFPT Γ-point phonons, permittivity and Born charges with their ground state (10 atoms, 4×4×4 k-mesh, further k-points of its own for the field's response): 17 s on 16 vCPUs (AMD EPYC).", "Our DFT code, r²SCAN DFPT Γ-point phonons with their ground state (10 atoms, 320 k-points): 36 s on 16 vCPUs (AMD EPYC).", "pydefect, finite-size charge corrections, 49 runs: 2 to 6 s each on 4 vCPUs (AMD EPYC), summing to 2.4 min.", "Its runs, timed or not, include those on the perfect crystal, and any on an element, but not those behind its hull of competing phases."]}}